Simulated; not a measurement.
{"formula": "MgPdIn4", "space_group": "Cmcm", "property": "electric field gradients and quadrupole couplings", "method": {"name": "r²SCAN", "program": "our DFT code", "known_error": "In our tests on 74 crystals, 83 quadrupole couplings of various elements lay typically 10% from the measured ones, and within 25% four times in five, though small ones can be far off."}, "notes": ["The gradients are for atoms at rest. Vzz is the tensor's principal value of largest size. A coupling is the size of eQVzz/h, for the isotope's tabulated quadrupole moment Q (Stone, IAEA, INDC(NDS)-0833, 2021). A site's number counts its element's sites in the structure's order.", "Spin–orbit coupling is left out, which can move the gradients at and beside In. In our tests it moved some heavy elements' by next to nothing, and Bi's in Bi₂Se₃ by over half.", "The gradient at Pd is what is left of large parts that cancel. In our repeats of gradients over 0.3 × 10²¹ V/m² that passed our other checks, our DFT code's and VASP's sizes differed by over a quarter at 3 of 36 sites of Pd and 12 of 55 of Pt."], "caution": "Some of these results are doubtful; see the notes after them.", "values": {"sites": {"Mg": {"Vzz_1e21_V_per_m2": 1.79, "asymmetry": 0.26, "isotope": "25Mg", "quadrupole_coupling_size_MHz": 8.62, "highest_NQR_line_MHz": 2.55}, "Pd": {"Vzz_1e21_V_per_m2": -1.63, "asymmetry": 0.46, "isotope": "105Pd", "quadrupole_coupling_size_MHz": 26.1, "highest_NQR_line_MHz": 7.53}, "In1": {"Vzz_1e21_V_per_m2": -14.6, "asymmetry": 0.39, "Vzz_axis": "at 15° to its shortest bond (to In)", "isotope": "115In", "quadrupole_coupling_size_MHz": 273, "highest_NQR_line_MHz": 44.9}, "In2": {"Vzz_1e21_V_per_m2": -13.1, "asymmetry": 0.01, "Vzz_axis": "along b (along its bonds to Mg and Pd)", "isotope": "115In", "quadrupole_coupling_size_MHz": 245, "highest_NQR_line_MHz": 40.9}, "In3": {"Vzz_1e21_V_per_m2": -5.22, "asymmetry": 0.29, "Vzz_axis": "at 33° to its shortest bond (to Pd)", "isotope": "115In", "quadrupole_coupling_size_MHz": 97.4, "highest_NQR_line_MHz": 16.1}}}, "structure": {"cell": {"a": 4.216, "b": 15.403, "c": 8.408}, "sites": [["Mg", "4c", 0, 0.3639, 0.25], ["Pd", "4c", 0, 0.7424, 0.25], ["In", "4a", 0, 0, 0], ["In", "4c", 0, 0.5611, 0.25], ["In", "8f", 0, 0.1851, 0.0532]], "relaxed_in": "r²SCAN", "starting_structure": "a guess, made by putting other elements into another crystal's structure, and relaxing or resizing it with learned potentials"}, "ground_state": {"method": "r²SCAN", "program": "our DFT code", "energy_above_hull_meV_per_atom": 34, "magnetic_order": "none"}, "notes_on_the_results": {"notes": ["At In3, a coarser mesh of k-points changes the gradient by 7%.", "By Löwdin's projections, In1's p orbital along the axis of Vzz holds 0.75 electrons, and the two across it 0.66 each on average; In2's p orbital along the axis of Vzz holds 0.88 electrons, and the two across it 0.60 each on average; In3's p orbital along the axis of Vzz holds 0.86 electrons, and the two across it 0.71 each on average. These counts move charge from anions to cations, so they compare only between sites with like neighbours, and to about 0.03 electron. In our tests such counts followed large changes of a gradient, but not always those of about 10%.", "At Mg and Pd, a coarser mesh of k-points may change the gradient by up to a quarter, or by 0.04 × 10²¹ V/m² where it is small.", "The remaining notes are on the crystal's structure and ground state.", "The crystal lies 34 meV per atom above another structure of this formula, one from Alexandria in space group I4/mcm."]}, "run_times": {"this_property": ["Our DFT code, r²SCAN single point with electric field gradients, 2 runs (12 atoms): 7 s (400 k-points) and 19 s (750 k-points) on 16 vCPUs (AMD EPYC).", "Our DFT code, r²SCAN single point (12 atoms, 400 k-points): 8 s on 16 vCPUs (AMD EPYC).", "Together these used 9.1 vCPU-minutes."]}}